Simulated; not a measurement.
{"material": "amorphous Ta₅₁Te₄₉ oxide", "nominal_atomic_percent": {"O": 69.28, "Ta": 15.67, "Te": 15.05}, "how_its_cells_were_made": "The learned potential PET-MAD-S 1.6 cooled 6 melts of about 102 atoms (starting temperature 3800 to 4400 K) at 84 to 96 K/ps, with its pressure corrected to DFT's, to 45% of their starting temperature, and then to 300 K in a few ps. VASP, in r²SCAN+rVV10 without spin, then relaxed each glass's atoms and volume at 0 K. Springs kept the hot anions from pairing. So fast a quench leaves more disorder than a real glass has, and the composition may really crystallise or unmix.", "cell": "Number 6 of 6. One cell's values scatter about the glass's.", "atoms_in_the_cell": {"O": 72, "Ta": 16, "Te": 16}, "structure": {"method": "A learned potential's quench, last relaxed in r²SCAN+rVV10 by our DFT code.", "cubic_cell_side_angstrom": 11.621, "positions_angstrom": {"O": [[7.55, 6.98, 2.45], [1.8, 6.61, 9.86], [9.83, 4.77, 6.33], [6.07, 6.04, 10.38], [0.49, 0.55, 6.92], [8.69, 7.37, 10.57], [3.08, 9.56, 4.7], [8.69, 4.94, 11.33], [10.37, 7.28, 8.35], [9.13, 9.37, 7.08], [6.3, 8.79, 3.46], [3.21, 4.64, 5.59], [9.57, 1.77, 5.63], [5.74, 3.62, 0.03], [3.03, 8.77, 10.65], [1.25, 6.13, 7.21], [7.88, 0.2, 3.07], [11.47, 9.02, 3.81], [10.93, 4.81, 0.97], [7.36, 3.23, 6.09], [3.91, 11.33, 7.7], [4.19, 7.3, 3.13], [9.85, 8.89, 1.22], [7.6, 5.61, 4.69], [3.5, 3.85, 1.07], [10.34, 11.2, 4.82], [0.15, 2.18, 0.59], [6.71, 11.12, 0.82], [2.16, 3.99, 8.17], [9.26, 11.41, 0.67], [5.04, 10.94, 3.06], [9.38, 9.92, 10.01], [5.56, 8.75, 0.68], [7.56, 1.6, 11.07], [4.47, 8.78, 8.07], [1.67, 9.9, 8.43], [0.21, 0.56, 9.69], [9.21, 2.5, 1.66], [2.84, 11.6, 10.18], [5.22, 5.84, 1.28], [6.68, 7.75, 5.9], [7.16, 3.74, 9.32], [4.55, 3.1, 3.64], [9.96, 4.04, 3.66], [11.61, 9.49, 6.51], [1.7, 6.88, 3.84], [6.89, 0.73, 5.33], [0.32, 2.97, 5.56], [1.54, 0.34, 4.37], [4.1, 0.64, 5.07], [6.43, 2.09, 2.03], [5.19, 10.46, 10.16], [11.19, 1.67, 3.26], [11.3, 6.86, 10.9], [11.07, 4.56, 9.25], [2.14, 10.17, 2.24], [6.63, 10.74, 7.77], [7.23, 8.07, 8.52], [4.86, 1.26, 11.62], [4.6, 2.45, 6.63], [8.27, 9.57, 4.52], [4.34, 3.21, 9.58], [1.96, 2.48, 10.5], [0.62, 7.86, 1.61], [5.95, 1.37, 8.48], [3.34, 1.12, 2.27], [0.83, 4.09, 3.1], [5.62, 10.27, 5.67], [3.42, 7.23, 6.03], [0.69, 9.51, 11.44], [9.56, 7.49, 4.89], [2.61, 6.56, 0.97]], "Ta": [[6.1, 9.04, 7.24], [6.17, 2.34, 10.05], [4.58, 2.42, 1.7], [7.97, 1.18, 1.27], [5.33, 0.45, 6.84], [3.06, 11.17, 3.53], [11.05, 3.17, 1.98], [1.53, 7.78, 11.42], [10.23, 9.38, 5.22], [6.64, 10.69, 4.03], [5.75, 7.54, 2.0], [7.77, 7.57, 4.33], [11.47, 1.12, 5.01], [0.17, 6.1, 8.93], [3.43, 10.03, 9.26], [9.04, 8.56, 8.72]], "Te": [[3.1, 5.6, 7.2], [3.45, 2.56, 5.1], [9.86, 6.33, 0.52], [4.9, 10.87, 0.35], [8.54, 9.74, 0.16], [2.84, 2.37, 8.8], [11.38, 4.6, 4.76], [4.51, 5.02, 11.32], [8.01, 4.99, 6.42], [8.08, 2.14, 4.63], [0.13, 9.67, 1.85], [0.03, 10.81, 8.1], [1.97, 8.18, 5.28], [1.25, 0.81, 11.22], [7.79, 5.6, 9.79], [2.93, 5.91, 2.75]]}}, "density": {"method": "The volume that VASP's r²SCAN+rVV10 gave after the learned potential's quench.", "known_error": "It was 4% from the measured density (root mean square) in 45 oxide glasses and dense films.", "g_per_cm3": 6.44}, "thermal_conductivity": {"method": "Calculated by the harmonic theory of Allen and Feldman, in r²SCAN+rVV10 without spin, by our plane-wave PAW DFT code. That relaxed the cell's atoms again at its volume, to 0.003 eV/Å, and found its force constants by perturbation theory, at 500 eV and Γ. They were interpolated to 4×4×4 wavevectors, with the long-ranged forces of the Born charges. A mode's diffusivity sums its couplings to the others by the heat flux, and we gave that sum's delta function a Gaussian's standard deviation of 0.98 meV, which is four spacings of the lower half of the modes. The modes have Bose–Einstein statistics, and the structure is frozen at every temperature. Anharmonicity, the long free paths of sound waves, any electrons' heat and a film's interfaces are left out.", "known_error": "It usually reads low, and it failed its check on films. For about 55 bulk oxide glasses at room temperature, it gave a median 0.8 of the measured value, and 0.65 to 1.1 for eight in ten. About a quarter of those were measured as diffusivities, which we multiplied by our own heat capacities. For 19 oxide and nitride films the median was 0.8 too, but that range was 0.5 to 1.6, and it predicted the changes between one laboratory's films no better than assuming none. In–Zn and In–Ga–Zn oxides read 0.45 to 0.75, and no oxide of Hf or Zr could be checked. Other temperatures are nearly unchecked, and the cold values can be much lower still, as Si₃N₄'s was at 100 K.", "at_300_k_w_per_m_k": 0.531, "along_x_y_and_z_at_300_k_w_per_m_k": [0.523, 0.527, 0.544], "by_temperature_w_per_m_k": {"100 K": 0.295, "150 K": 0.385, "200 K": 0.45, "250 K": 0.497, "300 K": 0.531, "400 K": 0.575, "500 K": 0.601, "600 K": 0.616}}, "dielectric_response": {"method": "Perturbation theory in r²SCAN+rVV10 by our DFT code, on a shifted 2×2×2 mesh, with the ions' part from the harmonic modes at Γ. One soft mode can dominate that part in a cell.", "known_error": "These weren't themselves checked against measurements. In 356 oxide cells both constants were a median 2% above those of a method in VASP, whose static constant erred by about 25% against measured oxides. That one was 1.6 to 1.8 times too high for five of nine films with much La or Zr, and only 0.4 to 0.6 of the four highest measured constants, those of Nb₂O₅, SrTa₂O₆, LaLuO₃ and a bismuth borate.", "electronic_dielectric_constant": 4.37, "static_dielectric_constant": 19.6, "mean_born_charges_e": {"O": -2.37, "Ta": 6.28, "Te": 4.39}}, "run_times": ["r²SCAN+rVV10 relaxation, perturbation theory with a field and Allen–Feldman sums in our DFT code (104 atoms): 718 s on 16 vCPUs (AMD EPYC)."]}